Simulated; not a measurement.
{"formula": "La2ZnGa3Al4", "space_group": "P-4m2", "property": "Bader charges", "method": {"name": "r²SCAN, with Bader's analysis of the density", "program": "our DFT code", "known_error": "In our tests on over 100 crystals, our DFT code's and VASP's mean charges of an element differed by 0.01 e in the median, and by about 0.3 e at most, in perchlorates, where our DFT code's match a calculation with all the electrons."}, "notes": ["Sites are numbered by element in the order of the structure's list, and are given only where an element's atoms differ by 0.05 e or more.", "A Bader charge is not an oxidation state: in a salt it's usually smaller, and in an alloy it also counts how the atoms share the space.", "Our own script averages the atoms' charges, and gives any maximum of the density on a bond between two like atoms of a non-metal or metalloid to those atoms.", "Electrons between the atoms, as in an electride, count as an atom's unless the density has a maximum there."], "structure": {"cell": {"a": 4.382, "c": 10.583}, "sites": [["La", "2g", 0, 0.5, 0.2433], ["Zn", "1a", 0, 0, 0], ["Ga", "1b", 0.5, 0.5, 0], ["Ga", "2g", 0, 0.5, 0.6351], ["Al", "1c", 0.5, 0.5, 0.5], ["Al", "1d", 0, 0, 0.5], ["Al", "2g", 0, 0.5, 0.873]], "relaxed_in": "r²SCAN", "starting_structure": "a calculated one from the Alexandria database"}, "values": {"mean_charges_e": {"La": 1.41, "Zn": -1.05, "Ga": -1.87, "Al": 0.96}, "charges_of_unlike_sites_e": {"Ga1": -1.44, "Ga2": -2.08, "Al1": 0.99, "Al2": 0.98, "Al3": 0.93}, "mean_basin_volumes_Å3": {"La": 23.4, "Zn": 21.6, "Ga": 27.6, "Al": 13.0}}, "ground_state": {"method": "r²SCAN", "program": "our DFT code", "energy_above_hull_meV_per_atom": 26, "magnetic_order": "none"}, "run_times": {"this_property": ["Our DFT code, r²SCAN single point with Bader charges (10 atoms, 432 k-points): 58 s on 4 vCPUs (AMD EPYC)."]}}